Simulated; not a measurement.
{"material": "amorphous Pr₂Zr₂O₇ on 4H-SiC", "family": "amorphous insulators on GaN and silicon carbide", "design": {"channel": "4H-SiC", "host": "Zr", "guest": "Pr", "share": 0.5, "nitrogen": 0}, "what": "one periodic stack of amorphous Pr₂Zr₂O₇ and 4H-SiC(0001), with two interfaces", "formula": "Pr16Zr16C120H24O68Si120", "method": "Quenched from the melt with the learned potential PET-MAD, and partly relaxed in r²SCAN (our DFT code) with the channel's inner planes held. The barriers use this stack's line-up, HSE06 edges for the channel, and dielectric-dependent PBE0 edges for the vibrating glass. The channel is two mirrored halves, whose backs are capped with hydrogen and face each other across a gap.", "check_against_measurements": {"summary": "Barriers for holes were compared with 18 photoemission values from three groups, mostly of simple oxides on GaN. A change of insulator within one group's values was 0.63 eV off, against 1.03 eV for predicting no change, but among the metal oxides alone it was hardly better than predicting no change. Barriers for electrons failed the same check (1.6 eV off, no better than no change), and oxynitrides, the interface's own dipole and the other properties are unchecked.", "properties": {"barrier for holes": {"bar": "missed, with an error in a change of 0.63 eV, where 0.5 was allowed and predicting no change gives 1.03", "least_change_taken_as_resolved": "0.65 eV"}}, "failed": {"barrier for electrons": "an error in a change of 1.63 eV, against a bar of 0.50 and 1.60 for predicting no change"}}, "known_limit": "Against 12 measured cases on GaN and SiC, ten of this method's conduction edges were within about 0.8 eV, as often high as low. MgO's was about 3 eV too low, and that of an oxide of Al and Ti 1.5 eV too high. So a change in the barrier for electrons between insulators was no better than predicting none. Where our DFT code holds a lanthanide's 4f shell in the core, it uses pslibrary's PAW files with an added f projector. That projector was set by agreement with VASP, so a repeat in VASP isn't wholly independent.", "caveats": ["The learned potential treated Pr as La. DFT has Pr with its 4f shell in the core, so the edges leave out any 4f levels.", "By our own rule, a cell is partly crystallised if its cations' strongest Bragg peak is over half a perfect crystal's. Glassy ones have 0.15 to 0.4 of it, and some lie between.", "The hybrid's gaps of these glasses can miss those of real films by about 2 eV either way. Silica's is 9.9 eV against a measured 8.9 (Afanas'ev and Stesmans, 2000), and MgO's barriers on GaN are 2.3 eV for holes and 0.1 for electrons, against a measured 1.2 and 2.8 (Supardan and colleagues, 2019)."], "quench_ps": 13.8, "partly_crystallised": false, "strongest_bragg_peak_of_the_cations": 0.337, "barriers_ev": {"electrons": 0.575, "holes": 1.84}, "r2scan_gap_at_one_k_point_ev": 0.986, "largest_force_left_ev_angstrom": 0.355, "structure_from_learned_potential": {"lattice_angstrom": [[9.228, 5.328, 0.0], [-9.228, 5.328, 0.0], [0.0, 0.0, 44.403]], "sites_fractional": [["Si", 0.0015, 0.4989, 0.6185], ["Si", 0.1688, 0.8301, 0.6167], ["Si", 0.003, 0.0028, 0.6186], ["Si", 0.169, 0.3333, 0.6204], ["Si", 0.3333, 0.6648, 0.6194], ["Si", 0.3333, 0.1636, 0.6157], ["Si", 0.4994, 0.4944, 0.6177], ["Si", 0.6671, 0.8364, 0.6185], ["Si", 0.5034, 0.0001, 0.6168], ["Si", 0.6643, 0.3325, 0.6164], ["Si", 0.8341, 0.6668, 0.6091], ["Si", 0.8368, 0.1714, 0.6172], ["C", 0.1666, 0.664, 0.6036], ["C", 0.334, 0.9973, 0.6028], ["C", 0.1674, 0.1669, 0.6035], ["C", 0.3354, 0.4992, 0.6045], ["C", 0.4998, 0.8317, 0.6035], ["C", 0.4994, 0.3312, 0.6023], ["C", 0.6658, 0.666, 0.6038], ["C", 0.8356, 0.0016, 0.6043], ["C", 0.6682, 0.1685, 0.6027], ["C", 0.834, 0.4989, 0.6032], ["C", 0.0019, 0.8346, 0.6033], ["C", 0.0044, 0.3358, 0.6036], ["Si", 0.1672, 0.6658, 0.5609], ["Si", 0.3337, 0.9993, 0.5603], ["Si", 0.1664, 0.1674, 0.5609], ["Si", 0.333, 0.4995, 0.5614], ["Si", 0.4996, 0.8329, 0.561], ["Si", 0.4992, 0.3326, 0.5601], ["Si", 0.6654, 0.6666, 0.56], ["Si", 0.8338, 0.0009, 0.5612], ["Si", 0.6667, 0.1667, 0.5604], ["Si", 0.8337, 0.4991, 0.5597], ["Si", 0.0009, 0.8344, 0.5598], ["Si", 0.0017, 0.3341, 0.5611], ["C", 0.1667, 0.5, 0.5464], ["C", 0.3333, 0.8333, 0.5464], ["C", 0.1667, 1.0, 0.5464], ["C", 0.3333, 0.3333, 0.5464], ["C", 0.5, 0.6667, 0.5464], ["C", 0.5, 0.1667, 0.5464], ["C", 0.6667, 0.5, 0.5464], ["C", 0.8333, 0.8333, 0.5464], ["C", 0.6667, 1.0, 0.5464], ["C", 0.8333, 0.3333, 0.5464], ["C", 0.0, 0.6667, 0.5464], ["C", 0.0, 0.1667, 0.5464], ["Si", 0.1667, 0.5, 0.5038], ["Si", 0.3333, 0.8333, 0.5038], ["Si", 0.1667, 1.0, 0.5038], ["Si", 0.3333, 0.3333, 0.5038], ["Si", 0.5, 0.6667, 0.5038], ["Si", 0.5, 0.1667, 0.5038], ["Si", 0.6667, 0.5, 0.5038], ["Si", 0.8333, 0.8333, 0.5038], ["Si", 0.6667, 1.0, 0.5038], ["Si", 0.8333, 0.3333, 0.5038], ["Si", 0.0, 0.6667, 0.5038], ["Si", 0.0, 0.1667, 0.5038], ["C", 0.1667, 0.6667, 0.4896], ["C", 0.3333, 0.0, 0.4896], ["C", 0.1667, 0.1667, 0.4896], ["C", 0.3333, 0.5, 0.4896], ["C", 0.5, 0.8333, 0.4896], ["C", 0.5, 0.3333, 0.4896], ["C", 0.6667, 0.6667, 0.4896], ["C", 0.8333, 0.0, 0.4896], ["C", 0.6667, 0.1667, 0.4896], ["C", 0.8333, 0.5, 0.4896], ["C", 0.0, 0.8333, 0.4896], ["C", 0.0, 0.3333, 0.4896], ["Si", 0.1667, 0.6667, 0.447], ["Si", 0.3333, 0.0, 0.447], ["Si", 0.1667, 0.1667, 0.447], ["Si", 0.3333, 0.5, 0.447], ["Si", 0.5, 0.8333, 0.447], ["Si", 0.5, 0.3333, 0.447], ["Si", 0.6667, 0.6667, 0.447], ["Si", 0.8333, 0.0, 0.447], ["Si", 0.6667, 0.1667, 0.447], ["Si", 0.8333, 0.5, 0.447], ["Si", 0.0, 0.8333, 0.447], ["Si", 0.0, 0.3333, 0.447], ["C", 1.0, 0.5, 0.433], ["C", 0.1667, 0.8333, 0.433], ["C", 0.0, 0.0, 0.433], ["C", 0.1667, 0.3333, 0.433], ["C", 0.3333, 0.6667, 0.433], ["C", 0.3333, 0.1667, 0.433], ["C", 0.5, 0.5, 0.433], ["C", 0.6667, 0.8333, 0.433], ["C", 0.5, 1.0, 0.433], ["C", 0.6667, 0.3333, 0.433], ["C", 0.8333, 0.6667, 0.433], ["C", 0.8333, 0.1667, 0.433], ["Si", 1.0, 0.5, 0.3904], ["Si", 0.1667, 0.8333, 0.3904], ["Si", 0.0, 0.0, 0.3904], ["Si", 0.1667, 0.3333, 0.3904], ["Si", 0.3333, 0.6667, 0.3904], ["Si", 0.3333, 0.1667, 0.3904], ["Si", 0.5, 0.5, 0.3904], ["Si", 0.6667, 0.8333, 0.3904], ["Si", 0.5, 1.0, 0.3904], ["Si", 0.6667, 0.3333, 0.3904], ["Si", 0.8333, 0.6667, 0.3904], ["Si", 0.8333, 0.1667, 0.3904], ["C", 0.1667, 0.6667, 0.3761], ["C", 0.3333, 0.0, 0.3761], ["C", 0.1667, 0.1667, 0.3761], ["C", 0.3333, 0.5, 0.3761], ["C", 0.5, 0.8333, 0.3761], ["C", 0.5, 0.3333, 0.3761], ["C", 0.6667, 0.6667, 0.3761], ["C", 0.8333, 0.0, 0.3761], ["C", 0.6667, 0.1667, 0.3761], ["C", 0.8333, 0.5, 0.3761], ["C", 0.0, 0.8333, 0.3761], ["C", 0.0, 0.3333, 0.3761], ["H", 0.1667, 0.6667, 0.3521], ["H", 0.3333, 0.0, 0.3521], ["H", 0.1667, 0.1667, 0.3521], ["H", 0.3333, 0.5, 0.3521], ["H", 0.5, 0.8333, 0.3521], ["H", 0.5, 0.3333, 0.3521], ["H", 0.6667, 0.6667, 0.3521], ["H", 0.8333, 0.0, 0.3521], ["H", 0.6667, 0.1667, 0.3521], ["H", 0.8333, 0.5, 0.3521], ["H", 0.0, 0.8333, 0.3521], ["H", 0.0, 0.3333, 0.3521], ["Si", 0.9969, 0.4984, 0.9986], ["Si", 0.1619, 0.8368, 0.9997], ["Si", 0.9946, 0.9992, 0.0024], ["Si", 0.1623, 0.3316, 0.9998], ["Si", 0.3317, 0.6655, 0.9989], ["Si", 0.3276, 0.1645, 0.0011], ["Si", 0.4962, 0.4989, 0.997], ["Si", 0.6635, 0.8342, 0.0013], ["Si", 0.4925, 0.9958, 0.0007], ["Si", 0.665, 0.3314, 0.998], ["Si", 0.8289, 0.6665, 0.997], ["Si", 0.8305, 0.1651, 0.9994], ["C", 0.1649, 0.668, 0.0122], ["C", 0.3288, 0.9991, 0.0148], ["C", 0.1627, 0.1661, 0.0149], ["C", 0.3313, 0.4993, 0.013], ["C", 0.4955, 0.8309, 0.0145], ["C", 0.498, 0.3334, 0.0124], ["C", 0.6623, 0.6646, 0.0126], ["C", 0.8294, 0.0, 0.0151], ["C", 0.6629, 0.1644, 0.0131], ["C", 0.8305, 0.4998, 0.0125], ["C", 0.9947, 0.8313, 0.014], ["C", 0.9963, 0.3325, 0.0137], ["Si", 0.1664, 0.6669, 0.056], ["Si", 0.3325, 0.9997, 0.0571], ["Si", 0.1661, 0.1668, 0.0572], ["Si", 0.3335, 0.5002, 0.0561], ["Si", 0.4989, 0.8325, 0.0569], ["Si", 0.5002, 0.3341, 0.056], ["Si", 0.6657, 0.6656, 0.056], ["Si", 0.8326, 0.0002, 0.0573], ["Si", 0.6663, 0.1667, 0.0563], ["Si", 0.8327, 0.5, 0.0558], ["Si", 0.9988, 0.8323, 0.0567], ["Si", 0.9992, 0.3333, 0.0564], ["C", 0.1667, 0.5, 0.0708], ["C", 0.3333, 0.8333, 0.0708], ["C", 0.1667, 1.0, 0.0708], ["C", 0.3333, 0.3333, 0.0708], ["C", 0.5, 0.6667, 0.0708], ["C", 0.5, 0.1667, 0.0708], ["C", 0.6667, 0.5, 0.0708], ["C", 0.8333, 0.8333, 0.0708], ["C", 0.6667, 1.0, 0.0708], ["C", 0.8333, 0.3333, 0.0708], ["C", 0.0, 0.6667, 0.0708], ["C", 0.0, 0.1667, 0.0708], ["Si", 0.1667, 0.5, 0.1134], ["Si", 0.3333, 0.8333, 0.1134], ["Si", 0.1667, 1.0, 0.1134], ["Si", 0.3333, 0.3333, 0.1134], ["Si", 0.5, 0.6667, 0.1134], ["Si", 0.5, 0.1667, 0.1134], ["Si", 0.6667, 0.5, 0.1134], ["Si", 0.8333, 0.8333, 0.1134], ["Si", 0.6667, 1.0, 0.1134], ["Si", 0.8333, 0.3333, 0.1134], ["Si", 0.0, 0.6667, 0.1134], ["Si", 0.0, 0.1667, 0.1134], ["C", 0.1667, 0.6667, 0.1276], ["C", 0.3333, 0.0, 0.1276], ["C", 0.1667, 0.1667, 0.1276], ["C", 0.3333, 0.5, 0.1276], ["C", 0.5, 0.8333, 0.1276], ["C", 0.5, 0.3333, 0.1276], ["C", 0.6667, 0.6667, 0.1276], ["C", 0.8333, 0.0, 0.1276], ["C", 0.6667, 0.1667, 0.1276], ["C", 0.8333, 0.5, 0.1276], ["C", 0.0, 0.8333, 0.1276], ["C", 0.0, 0.3333, 0.1276], ["Si", 0.1667, 0.6667, 0.1701], ["Si", 0.3333, 0.0, 0.1701], ["Si", 0.1667, 0.1667, 0.1701], ["Si", 0.3333, 0.5, 0.1701], ["Si", 0.5, 0.8333, 0.1701], ["Si", 0.5, 0.3333, 0.1701], ["Si", 0.6667, 0.6667, 0.1701], ["Si", 0.8333, 0.0, 0.1701], ["Si", 0.6667, 0.1667, 0.1701], ["Si", 0.8333, 0.5, 0.1701], ["Si", 0.0, 0.8333, 0.1701], ["Si", 0.0, 0.3333, 0.1701], ["C", 1.0, 0.5, 0.1842], ["C", 0.1667, 0.8333, 0.1842], ["C", 0.0, 0.0, 0.1842], ["C", 0.1667, 0.3333, 0.1842], ["C", 0.3333, 0.6667, 0.1842], ["C", 0.3333, 0.1667, 0.1842], ["C", 0.5, 0.5, 0.1842], ["C", 0.6667, 0.8333, 0.1842], ["C", 0.5, 1.0, 0.1842], ["C", 0.6667, 0.3333, 0.1842], ["C", 0.8333, 0.6667, 0.1842], ["C", 0.8333, 0.1667, 0.1842], ["Si", 1.0, 0.5, 0.2268], ["Si", 0.1667, 0.8333, 0.2268], ["Si", 0.0, 0.0, 0.2268], ["Si", 0.1667, 0.3333, 0.2268], ["Si", 0.3333, 0.6667, 0.2268], ["Si", 0.3333, 0.1667, 0.2268], ["Si", 0.5, 0.5, 0.2268], ["Si", 0.6667, 0.8333, 0.2268], ["Si", 0.5, 1.0, 0.2268], ["Si", 0.6667, 0.3333, 0.2268], ["Si", 0.8333, 0.6667, 0.2268], ["Si", 0.8333, 0.1667, 0.2268], ["C", 0.1667, 0.6667, 0.241], ["C", 0.3333, 0.0, 0.241], ["C", 0.1667, 0.1667, 0.241], ["C", 0.3333, 0.5, 0.241], ["C", 0.5, 0.8333, 0.241], ["C", 0.5, 0.3333, 0.241], ["C", 0.6667, 0.6667, 0.241], ["C", 0.8333, 0.0, 0.241], ["C", 0.6667, 0.1667, 0.241], ["C", 0.8333, 0.5, 0.241], ["C", 0.0, 0.8333, 0.241], ["C", 0.0, 0.3333, 0.241], ["H", 0.1667, 0.6667, 0.2651], ["H", 0.3333, 0.0, 0.2651], ["H", 0.1667, 0.1667, 0.2651], ["H", 0.3333, 0.5, 0.2651], ["H", 0.5, 0.8333, 0.2651], ["H", 0.5, 0.3333, 0.2651], ["H", 0.6667, 0.6667, 0.2651], ["H", 0.8333, 0.0, 0.2651], ["H", 0.6667, 0.1667, 0.2651], ["H", 0.8333, 0.5, 0.2651], ["H", 0.0, 0.8333, 0.2651], ["H", 0.0, 0.3333, 0.2651], ["O", 0.9837, 0.4954, 0.6553], ["O", 0.5558, 0.7872, 0.8411], ["O", 0.9785, 0.9764, 0.9067], ["Zr", 0.3074, 0.4182, 0.9285], ["Zr", 0.8074, 0.054, 0.7462], ["Pr", 0.5703, 0.6685, 0.6932], ["O", 0.0118, 0.5263, 0.7973], ["O", 0.1988, 0.991, 0.7869], ["O", 0.2126, 0.1387, 0.8453], ["O", 0.7317, 0.5921, 0.7263], ["O", 0.444, 0.5001, 0.8909], ["O", 0.8463, 0.0912, 0.8341], ["O", 0.7199, 0.5967, 0.8577], ["O", 0.5944, 0.0462, 0.9144], ["O", 0.5504, 0.6696, 0.7588], ["O", 0.1661, 0.3304, 0.9633], ["Zr", 0.4721, 0.306, 0.6845], ["Pr", 0.0677, 0.2172, 0.8742], ["O", 0.0003, 0.4965, 0.9618], ["O", 0.3406, 0.6699, 0.9608], ["O", 0.929, 0.5923, 0.9039], ["Pr", 0.6308, 0.998, 0.8662], ["O", 0.8239, 0.6711, 0.9606], ["Pr", 0.0693, 0.1023, 0.7991], ["O", 0.6403, 0.3565, 0.8967], ["Pr", 0.7956, 0.4405, 0.7588], ["Zr", 0.5391, 0.9897, 0.6965], ["O", 0.932, 0.4488, 0.7151], ["Pr", 0.1711, 0.6663, 0.6941], ["O", 0.7497, 0.8724, 0.7193], ["Zr", 0.1626, 0.9798, 0.6828], ["O", 0.3385, 0.1577, 0.6528], ["O", 0.2493, 0.217, 0.9123], ["O", 0.3743, 0.7632, 0.8981], ["Zr", 0.1067, 0.7713, 0.7958], ["Zr", 0.1521, 0.4581, 0.7812], ["O", 0.9083, 0.2515, 0.7738], ["O", 0.1647, 0.4485, 0.9038], ["Zr", 0.8343, 0.9988, 0.9332], ["O", 0.249, 0.798, 0.7622], ["O", 0.8391, 0.1922, 0.6533], ["Pr", 0.148, 0.681, 0.9271], ["O", 0.0358, 0.8303, 0.7129], ["Zr", 0.1403, 0.0136, 0.9346], ["Pr", 0.7179, 0.7388, 0.8173], ["Pr", 0.9208, 0.5813, 0.8534], ["O", 0.3218, 0.6597, 0.6558], ["O", 0.3265, 0.6246, 0.7967], ["Pr", 0.6959, 0.6018, 0.9152], ["O", 0.9872, 0.0007, 0.965], ["O", 0.7608, 0.1341, 0.7086], ["O", 0.6657, 0.323, 0.9609], ["O", 0.5219, 0.4943, 0.8089], ["Zr", 0.4162, 0.7535, 0.757], ["O", 0.0231, 0.9989, 0.655], ["O", 0.6642, 0.344, 0.6535], ["O", 0.4424, 0.0778, 0.8555], ["O", 0.2004, 0.7676, 0.8378], ["Zr", 0.5046, 0.8439, 0.9342], ["O", 0.1118, 0.344, 0.8224], ["O", 0.559, 0.9766, 0.7521], ["O", 0.4885, 0.4951, 0.959], ["Zr", 0.8078, 0.3176, 0.6824], ["Pr", 0.3766, 0.0694, 0.7513], ["O", 0.2442, 0.3242, 0.7691], ["O", 0.0071, 0.8416, 0.8307], ["O", 0.1552, 0.8527, 0.9623], ["Pr", 0.4822, 0.1715, 0.9266], ["O", 0.8393, 0.9166, 0.7772], ["O", 0.4368, 0.7755, 0.71], ["O", 0.2786, 0.1605, 0.7086], ["Pr", 0.3385, 0.6103, 0.8559], ["Pr", 0.5275, 0.3448, 0.8481], ["O", 0.3328, 0.9472, 0.7033], ["O", 0.2147, 0.9282, 0.9021], ["O", 0.9042, 0.6901, 0.776], ["O", 0.3117, 0.1508, 0.9644], ["O", 0.5093, 0.4804, 0.6544], ["Zr", 0.8829, 0.2889, 0.8213], ["O", 0.8627, 0.1432, 0.9013], ["O", 0.4716, 0.9779, 0.9641], ["O", 0.9281, 0.3664, 0.8633], ["Zr", 0.2273, 0.9623, 0.8567], ["O", 0.6631, 0.8295, 0.6545], ["O", 0.5384, 0.316, 0.7628], ["Zr", 0.8656, 0.7926, 0.7392], ["O", 0.1713, 0.3291, 0.6568], ["O", 0.2282, 0.5419, 0.7384], ["Pr", 0.8493, 0.3388, 0.9227], ["O", 0.6651, 0.85, 0.9642], ["O", 0.7283, 0.3468, 0.8191], ["Pr", 0.1604, 0.3057, 0.7096], ["O", 0.5845, 0.2225, 0.7048], ["O", 0.834, 0.1583, 0.9622], ["O", 0.0079, 0.1028, 0.7357], ["O", 0.6676, 0.839, 0.9081], ["O", 0.516, 0.0069, 0.6534], ["Zr", 0.4622, 0.4524, 0.765], ["O", 0.4274, 0.4292, 0.714], ["O", 0.1636, 0.8286, 0.6536]]}, "structure_after_r2scan": {"lattice_angstrom": [[9.228, 5.328, 0.0], [-9.228, 5.328, 0.0], [0.0, 0.0, 44.403]], "sites_fractional": [["Si", 0.0017, 0.4979, 0.6191], ["Si", 0.17, 0.827, 0.6167], ["Si", 0.0077, 0.0014, 0.6202], ["Si", 0.1692, 0.3337, 0.6211], ["Si", 0.3358, 0.6681, 0.6195], ["Si", 0.3346, 0.1638, 0.616], ["Si", 0.5017, 0.4945, 0.6189], ["Si", 0.6654, 0.8369, 0.6193], ["Si", 0.5032, 0.0032, 0.6147], ["Si", 0.6669, 0.3316, 0.6161], ["Si", 0.8356, 0.6667, 0.6096], ["Si", 0.8363, 0.1679, 0.6178], ["C", 0.1673, 0.6618, 0.6034], ["C", 0.3323, 0.9969, 0.6021], ["C", 0.1685, 0.1674, 0.6041], ["C", 0.3371, 0.5003, 0.6054], ["C", 0.5011, 0.8334, 0.603], ["C", 0.5011, 0.3316, 0.6026], ["C", 0.6668, 0.6675, 0.6048], ["C", 0.8373, 0.999, 0.6054], ["C", 0.6712, 0.1691, 0.6018], ["C", 0.8352, 0.4994, 0.603], ["C", 0.0035, 0.8336, 0.6036], ["C", 0.0034, 0.3337, 0.6041], ["Si", 0.1671, 0.6651, 0.561], ["Si", 0.333, 0.9991, 0.5602], ["Si", 0.1663, 0.1673, 0.5614], ["Si", 0.3333, 0.4994, 0.5619], ["Si", 0.5001, 0.8331, 0.5608], ["Si", 0.4992, 0.3325, 0.5604], ["Si", 0.6657, 0.667, 0.5603], ["Si", 0.8343, 0.0003, 0.5617], ["Si", 0.6676, 0.1672, 0.5601], ["Si", 0.8341, 0.4993, 0.5598], ["Si", 0.0011, 0.8342, 0.56], ["Si", 0.0015, 0.3337, 0.5615], ["C", 0.1667, 0.5, 0.5464], ["C", 0.3333, 0.8333, 0.5464], ["C", 0.1667, 1.0, 0.5464], ["C", 0.3333, 0.3333, 0.5464], ["C", 0.5, 0.6667, 0.5464], ["C", 0.5, 0.1667, 0.5464], ["C", 0.6667, 0.5, 0.5464], ["C", 0.8333, 0.8333, 0.5464], ["C", 0.6667, 1.0, 0.5464], ["C", 0.8333, 0.3333, 0.5464], ["C", 0.0, 0.6667, 0.5464], ["C", 0.0, 0.1667, 0.5464], ["Si", 0.1667, 0.5, 0.5038], ["Si", 0.3333, 0.8333, 0.5038], ["Si", 0.1667, 1.0, 0.5038], ["Si", 0.3333, 0.3333, 0.5038], ["Si", 0.5, 0.6667, 0.5038], ["Si", 0.5, 0.1667, 0.5038], ["Si", 0.6667, 0.5, 0.5038], ["Si", 0.8333, 0.8333, 0.5038], ["Si", 0.6667, 1.0, 0.5038], ["Si", 0.8333, 0.3333, 0.5038], ["Si", 0.0, 0.6667, 0.5038], ["Si", 0.0, 0.1667, 0.5038], ["C", 0.1667, 0.6667, 0.4896], ["C", 0.3333, 0.0, 0.4896], ["C", 0.1667, 0.1667, 0.4896], ["C", 0.3333, 0.5, 0.4896], ["C", 0.5, 0.8333, 0.4896], ["C", 0.5, 0.3333, 0.4896], ["C", 0.6667, 0.6667, 0.4896], ["C", 0.8333, 0.0, 0.4896], ["C", 0.6667, 0.1667, 0.4896], ["C", 0.8333, 0.5, 0.4896], ["C", 0.0, 0.8333, 0.4896], ["C", 0.0, 0.3333, 0.4896], ["Si", 0.1667, 0.6667, 0.447], ["Si", 0.3333, 0.0, 0.447], ["Si", 0.1667, 0.1667, 0.447], ["Si", 0.3333, 0.5, 0.447], ["Si", 0.5, 0.8333, 0.447], ["Si", 0.5, 0.3333, 0.447], ["Si", 0.6667, 0.6667, 0.447], ["Si", 0.8333, 0.0, 0.447], ["Si", 0.6667, 0.1667, 0.447], ["Si", 0.8333, 0.5, 0.447], ["Si", 0.0, 0.8333, 0.447], ["Si", 0.0, 0.3333, 0.447], ["C", 1.0, 0.5, 0.433], ["C", 0.1667, 0.8333, 0.433], ["C", 0.0, 0.0, 0.433], ["C", 0.1667, 0.3333, 0.433], ["C", 0.3333, 0.6667, 0.433], ["C", 0.3333, 0.1667, 0.433], ["C", 0.5, 0.5, 0.433], ["C", 0.6667, 0.8333, 0.433], ["C", 0.5, 1.0, 0.433], ["C", 0.6667, 0.3333, 0.433], ["C", 0.8333, 0.6667, 0.433], ["C", 0.8333, 0.1667, 0.433], ["Si", 1.0, 0.5, 0.3904], ["Si", 0.1667, 0.8333, 0.3904], ["Si", 0.0, 0.0, 0.3904], ["Si", 0.1667, 0.3333, 0.3904], ["Si", 0.3333, 0.6667, 0.3904], ["Si", 0.3333, 0.1667, 0.3904], ["Si", 0.5, 0.5, 0.3904], ["Si", 0.6667, 0.8333, 0.3904], ["Si", 0.5, 1.0, 0.3904], ["Si", 0.6667, 0.3333, 0.3904], ["Si", 0.8333, 0.6667, 0.3904], ["Si", 0.8333, 0.1667, 0.3904], ["C", 0.1667, 0.6667, 0.3761], ["C", 0.3333, 0.0, 0.3761], ["C", 0.1667, 0.1667, 0.3761], ["C", 0.3333, 0.5, 0.3761], ["C", 0.5, 0.8333, 0.3761], ["C", 0.5, 0.3333, 0.3761], ["C", 0.6667, 0.6667, 0.3761], ["C", 0.8333, 0.0, 0.3761], ["C", 0.6667, 0.1667, 0.3761], ["C", 0.8333, 0.5, 0.3761], ["C", 0.0, 0.8333, 0.3761], ["C", 0.0, 0.3333, 0.3761], ["H", 0.1667, 0.6667, 0.3521], ["H", 0.3333, 0.0, 0.3521], ["H", 0.1667, 0.1667, 0.3521], ["H", 0.3333, 0.5, 0.3521], ["H", 0.5, 0.8333, 0.3521], ["H", 0.5, 0.3333, 0.3521], ["H", 0.6667, 0.6667, 0.3521], ["H", 0.8333, 0.0, 0.3521], ["H", 0.6667, 0.1667, 0.3521], ["H", 0.8333, 0.5, 0.3521], ["H", 0.0, 0.8333, 0.3521], ["H", 0.0, 0.3333, 0.3521], ["Si", 0.9981, 0.4992, 0.9992], ["Si", 0.162, 0.8371, 0.9996], ["Si", 0.9948, 0.9995, 0.002], ["Si", 0.1643, 0.332, 0.9995], ["Si", 0.3323, 0.6658, 0.9993], ["Si", 0.3285, 0.1642, 0.0006], ["Si", 0.498, 0.5006, 0.9971], ["Si", 0.666, 0.8357, 0.0016], ["Si", 0.4926, 0.9952, 0.0008], ["Si", 0.6633, 0.3289, 0.9985], ["Si", 0.8294, 0.6655, 0.9969], ["Si", 0.832, 0.1665, 0.0003], ["C", 0.1655, 0.6689, 0.0126], ["C", 0.3295, 0.9994, 0.0148], ["C", 0.1635, 0.1658, 0.0145], ["C", 0.3322, 0.4996, 0.0131], ["C", 0.4969, 0.8312, 0.0146], ["C", 0.4979, 0.3336, 0.0124], ["C", 0.6638, 0.6657, 0.0128], ["C", 0.8312, 0.0011, 0.0153], ["C", 0.6629, 0.1634, 0.0137], ["C", 0.8302, 0.4986, 0.0126], ["C", 0.9948, 0.8317, 0.0138], ["C", 0.9987, 0.3336, 0.0139], ["Si", 0.1666, 0.6672, 0.056], ["Si", 0.3324, 0.9997, 0.0569], ["Si", 0.1662, 0.1666, 0.0568], ["Si", 0.3336, 0.5001, 0.0561], ["Si", 0.4992, 0.8325, 0.0569], ["Si", 0.4999, 0.3338, 0.0558], ["Si", 0.6659, 0.6657, 0.0559], ["Si", 0.833, 0.0003, 0.0573], ["Si", 0.6661, 0.1662, 0.0564], ["Si", 0.8325, 0.4997, 0.0557], ["Si", 0.9987, 0.8324, 0.0564], ["Si", 0.9997, 0.3334, 0.0564], ["C", 0.1667, 0.5, 0.0708], ["C", 0.3333, 0.8333, 0.0708], ["C", 0.1667, 1.0, 0.0708], ["C", 0.3333, 0.3333, 0.0708], ["C", 0.5, 0.6667, 0.0708], ["C", 0.5, 0.1667, 0.0708], ["C", 0.6667, 0.5, 0.0708], ["C", 0.8333, 0.8333, 0.0708], ["C", 0.6667, 1.0, 0.0708], ["C", 0.8333, 0.3333, 0.0708], ["C", 0.0, 0.6667, 0.0708], ["C", 0.0, 0.1667, 0.0708], ["Si", 0.1667, 0.5, 0.1134], ["Si", 0.3333, 0.8333, 0.1134], ["Si", 0.1667, 1.0, 0.1134], ["Si", 0.3333, 0.3333, 0.1134], ["Si", 0.5, 0.6667, 0.1134], ["Si", 0.5, 0.1667, 0.1134], ["Si", 0.6667, 0.5, 0.1134], ["Si", 0.8333, 0.8333, 0.1134], ["Si", 0.6667, 1.0, 0.1134], ["Si", 0.8333, 0.3333, 0.1134], ["Si", 0.0, 0.6667, 0.1134], ["Si", 0.0, 0.1667, 0.1134], ["C", 0.1667, 0.6667, 0.1276], ["C", 0.3333, 0.0, 0.1276], ["C", 0.1667, 0.1667, 0.1276], ["C", 0.3333, 0.5, 0.1276], ["C", 0.5, 0.8333, 0.1276], ["C", 0.5, 0.3333, 0.1276], ["C", 0.6667, 0.6667, 0.1276], ["C", 0.8333, 0.0, 0.1276], ["C", 0.6667, 0.1667, 0.1276], ["C", 0.8333, 0.5, 0.1276], ["C", 0.0, 0.8333, 0.1276], ["C", 0.0, 0.3333, 0.1276], ["Si", 0.1667, 0.6667, 0.1701], ["Si", 0.3333, 0.0, 0.1701], ["Si", 0.1667, 0.1667, 0.1701], ["Si", 0.3333, 0.5, 0.1701], ["Si", 0.5, 0.8333, 0.1701], ["Si", 0.5, 0.3333, 0.1701], ["Si", 0.6667, 0.6667, 0.1701], ["Si", 0.8333, 0.0, 0.1701], ["Si", 0.6667, 0.1667, 0.1701], ["Si", 0.8333, 0.5, 0.1701], ["Si", 0.0, 0.8333, 0.1701], ["Si", 0.0, 0.3333, 0.1701], ["C", 1.0, 0.5, 0.1842], ["C", 0.1667, 0.8333, 0.1842], ["C", 0.0, 0.0, 0.1842], ["C", 0.1667, 0.3333, 0.1842], ["C", 0.3333, 0.6667, 0.1842], ["C", 0.3333, 0.1667, 0.1842], ["C", 0.5, 0.5, 0.1842], ["C", 0.6667, 0.8333, 0.1842], ["C", 0.5, 1.0, 0.1842], ["C", 0.6667, 0.3333, 0.1842], ["C", 0.8333, 0.6667, 0.1842], ["C", 0.8333, 0.1667, 0.1842], ["Si", 1.0, 0.5, 0.2268], ["Si", 0.1667, 0.8333, 0.2268], ["Si", 0.0, 0.0, 0.2268], ["Si", 0.1667, 0.3333, 0.2268], ["Si", 0.3333, 0.6667, 0.2268], ["Si", 0.3333, 0.1667, 0.2268], ["Si", 0.5, 0.5, 0.2268], ["Si", 0.6667, 0.8333, 0.2268], ["Si", 0.5, 1.0, 0.2268], ["Si", 0.6667, 0.3333, 0.2268], ["Si", 0.8333, 0.6667, 0.2268], ["Si", 0.8333, 0.1667, 0.2268], ["C", 0.1667, 0.6667, 0.241], ["C", 0.3333, 0.0, 0.241], ["C", 0.1667, 0.1667, 0.241], ["C", 0.3333, 0.5, 0.241], ["C", 0.5, 0.8333, 0.241], ["C", 0.5, 0.3333, 0.241], ["C", 0.6667, 0.6667, 0.241], ["C", 0.8333, 0.0, 0.241], ["C", 0.6667, 0.1667, 0.241], ["C", 0.8333, 0.5, 0.241], ["C", 0.0, 0.8333, 0.241], ["C", 0.0, 0.3333, 0.241], ["H", 0.1667, 0.6667, 0.2651], ["H", 0.3333, 0.0, 0.2651], ["H", 0.1667, 0.1667, 0.2651], ["H", 0.3333, 0.5, 0.2651], ["H", 0.5, 0.8333, 0.2651], ["H", 0.5, 0.3333, 0.2651], ["H", 0.6667, 0.6667, 0.2651], ["H", 0.8333, 0.0, 0.2651], ["H", 0.6667, 0.1667, 0.2651], ["H", 0.8333, 0.5, 0.2651], ["H", 0.0, 0.8333, 0.2651], ["H", 0.0, 0.3333, 0.2651], ["O", 0.9844, 0.4912, 0.6558], ["O", 0.5562, 0.779, 0.8416], ["O", 0.9809, 0.9894, 0.9061], ["Zr", 0.3162, 0.4125, 0.9285], ["Zr", 0.8011, 0.0443, 0.7495], ["Pr", 0.615, 0.6602, 0.6972], ["O", 0.0276, 0.5031, 0.7926], ["O", 0.2506, 0.9817, 0.7859], ["O", 0.2279, 0.1352, 0.8456], ["O", 0.768, 0.5973, 0.7253], ["O", 0.4555, 0.498, 0.8905], ["O", 0.8416, 0.0965, 0.84], ["O", 0.7398, 0.6101, 0.8595], ["O", 0.6179, 0.0467, 0.918], ["O", 0.5816, 0.6555, 0.7595], ["O", 0.1725, 0.331, 0.9631], ["Zr", 0.4934, 0.3045, 0.6844], ["Pr", 0.0724, 0.2199, 0.8724], ["O", 0.0048, 0.5003, 0.9624], ["O", 0.3424, 0.672, 0.9615], ["O", 0.9397, 0.5847, 0.9036], ["Pr", 0.6277, 0.989, 0.8675], ["O", 0.826, 0.668, 0.9606], ["Pr", 0.1062, 0.0843, 0.7971], ["O", 0.6426, 0.3588, 0.9011], ["Pr", 0.8191, 0.4331, 0.7563], ["Zr", 0.5518, 0.9312, 0.6849], ["O", 0.9553, 0.4271, 0.7144], ["Pr", 0.1826, 0.6541, 0.6959], ["O", 0.7949, 0.8825, 0.7197], ["Zr", 0.1891, 0.9743, 0.6825], ["O", 0.3434, 0.1578, 0.6529], ["O", 0.258, 0.2132, 0.9114], ["O", 0.3806, 0.7703, 0.8985], ["Zr", 0.1421, 0.7618, 0.7941], ["Zr", 0.158, 0.4213, 0.7775], ["O", 0.8255, 0.2211, 0.7755], ["O", 0.1853, 0.4578, 0.9045], ["Zr", 0.8358, 0.0135, 0.9323], ["O", 0.2653, 0.7725, 0.7578], ["O", 0.8296, 0.1711, 0.6543], ["Pr", 0.1557, 0.683, 0.9281], ["O", 0.0683, 0.8403, 0.7154], ["Zr", 0.1379, 0.0137, 0.9342], ["Pr", 0.7159, 0.7333, 0.8183], ["Pr", 0.9417, 0.5868, 0.8528], ["O", 0.3374, 0.682, 0.6558], ["O", 0.3295, 0.5886, 0.7949], ["Pr", 0.7046, 0.608, 0.9141], ["O", 0.9861, 0.0031, 0.9644], ["O", 0.7133, 0.0905, 0.7099], ["O", 0.6581, 0.312, 0.9617], ["O", 0.5454, 0.4884, 0.8105], ["Zr", 0.4315, 0.7236, 0.7579], ["O", 0.0359, 0.9928, 0.6563], ["O", 0.6719, 0.3388, 0.653], ["O", 0.4587, 0.0825, 0.8617], ["O", 0.2253, 0.7608, 0.8376], ["Zr", 0.5106, 0.8404, 0.9354], ["O", 0.095, 0.2882, 0.8141], ["O", 0.5736, 0.9365, 0.7636], ["O", 0.4935, 0.5014, 0.9592], ["Zr", 0.8113, 0.3059, 0.6834], ["Pr", 0.4313, 0.0527, 0.7491], ["O", 0.2793, 0.3055, 0.7698], ["O", 0.0411, 0.8422, 0.8294], ["O", 0.1547, 0.8522, 0.9623], ["Pr", 0.4783, 0.1547, 0.9263], ["O", 0.8667, 0.9182, 0.7777], ["O", 0.4626, 0.7476, 0.7111], ["O", 0.3064, 0.1495, 0.7099], ["Pr", 0.3304, 0.6063, 0.8584], ["Pr", 0.5431, 0.3508, 0.8527], ["O", 0.3635, 0.9301, 0.7003], ["O", 0.2121, 0.9234, 0.902], ["O", 0.9361, 0.6865, 0.7771], ["O", 0.3144, 0.15, 0.9637], ["O", 0.5214, 0.4852, 0.6556], ["Zr", 0.8885, 0.2845, 0.8207], ["O", 0.8787, 0.1696, 0.902], ["O", 0.4693, 0.974, 0.9642], ["O", 0.0175, 0.4107, 0.8555], ["Zr", 0.2422, 0.96, 0.8566], ["O", 0.6486, 0.8345, 0.6563], ["O", 0.5667, 0.2994, 0.7668], ["Zr", 0.8948, 0.7907, 0.742], ["O", 0.171, 0.3325, 0.6575], ["O", 0.2418, 0.5133, 0.7355], ["Pr", 0.8431, 0.3442, 0.9261], ["O", 0.6718, 0.8553, 0.9646], ["O", 0.7523, 0.3584, 0.8315], ["Pr", 0.1904, 0.2994, 0.7095], ["O", 0.6355, 0.282, 0.7087], ["O", 0.8387, 0.1648, 0.9634], ["O", 0.0197, 0.1771, 0.746], ["O", 0.6745, 0.8385, 0.9085], ["O", 0.5156, 0.0227, 0.6507], ["Zr", 0.4896, 0.4341, 0.7674], ["O", 0.4563, 0.4253, 0.7148], ["O", 0.1672, 0.8175, 0.6534]]}, "definitions": "The barrier for holes is the channel's valence edge less the insulator's, and that for electrons is the insulator's conduction edge less the channel's. By our own rule, the glass's valence edge passes over one filled level for every 20 anions, which in oxides usually puts it 0.2 to 0.7 eV under the highest, and with nitrogen can put it further. Its conduction edge passes over up to as many empty levels that are spread over fewer than ten atoms.", "run_times": ["r²SCAN and HSE06 on the channel's crystal in our DFT code (8 atoms): 8 s on 16 vCPUs (Intel Xeon).", "melt, quench and vibrations of the glass with PET-MAD, 6 runs (99 atoms): 1,091 to 2,233 s each on 4 vCPUs (AMD EPYC, Intel Xeon).", "r²SCAN relaxation of the glass in our DFT code, 6 runs (99 atoms): 152 to 2,165 s each on 16 vCPUs (AMD EPYC, Intel Xeon).", "levels of the glass in our DFT code, once with HSE06 and twice with dielectric-dependent PBE0, 6 runs (99 atoms): 219 to 411 s each on 16 vCPUs (AMD EPYC, Intel Xeon).", "melt and quench of the insulator on the channel with PET-MAD, 10 runs (268 atoms): 625 to 1,461 s each on 16 vCPUs (AMD EPYC, Intel Xeon).", "r²SCAN relaxation of the stack in our DFT code, 10 runs (364 atoms): 320 to 1,356 s each on 16 vCPUs (AMD EPYC, Intel Xeon)."]}